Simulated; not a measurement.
{"formula": "K2Si2O5", "space_group": "Cc", "property": "point defect", "of": {"defect": "interstitial K"}, "method": {"name": "r²SCAN supercell at one k-point, searched from several starting structures in PBEsol, corrected for its size, and set against HSE06's band edges", "program": "VASP 6.6.1, with our DFT code for the band edges and the permittivity, and pydefect 0.10.1 for the correction"}, "notes": ["Charges from +1 to −1 were calculated, in a supercell of 54 atoms whose images lie 10.0 Å apart. There, at one mean-value k-point, away from Γ, VASP relaxed six defect structures with PBEsol, and then, with r²SCAN, the best at each charge that the defect held. A relaxation stops, often at its first step in the second functional, once it is predicted to gain under 4 meV more in the first or 8 meV in the second, and that gain is counted. One that runs out of steps may have up to 50 meV left. The size correction (after Kumagai and Oba) uses a static permittivity of 5.5 to 7.3 by axis.", "Only its likeliest places were calculated, so a lower one may have been missed. Only the nearest neighbours are listed, so longer bonds may be left out.", "The remaining notes are on the crystal's structure and ground state.", "The gap in r²SCAN is typically 20 to 30% too narrow, by our tests."], "caution": "Some of these results are doubtful; see the notes after them.", "values": {"stable_charges": null, "transition_levels": null, "formation_energy_with_fermi_level_at_valence_band_top_eV": null, "formation_energy_with_fermi_level_in_mid_gap_eV": null}, "structure": {"cell": {"a": 16.445, "b": 11.258, "c": 9.958, "beta": 116.19}, "sites": [["K", "4a", 0, 0.015, 0], ["K", "4a", 0.0221, 0.2366, 0.7626], ["K", "4a", 0.0611, 0.4768, 0.9441], ["K", "4a", 0.1587, 0.2236, 0.6012], ["K", "4a", 0.3106, 0.2318, -0.0035], ["K", "4a", 0.363, 0.2413, 0.4082], ["Si", "4a", 0.1046, 0.2713, 0.2158], ["Si", "4a", 0.2007, 0.0269, 0.3541], ["Si", "4a", 0.2205, 0.4839, 0.8026], ["Si", "4a", 0.3284, 0.0175, 0.7001], ["Si", "4a", 0.3416, 0.4823, 0.6433], ["Si", "4a", 0.446, 0.2525, 0.8028], ["O", "4a", 0.0404, 0.298, 0.3023], ["O", "4a", 0.047, 0.2432, 0.0455], ["O", "4a", 0.1199, 0.058, 0.7625], ["O", "4a", 0.1614, 0.3804, 0.8191], ["O", "4a", 0.1658, 0.3915, 0.2402], ["O", "4a", 0.1791, 0.1705, 0.3202], ["O", "4a", 0.2374, 0.015, 0.5372], ["O", "4a", 0.2557, 0.4411, 0.677], ["O", "4a", 0.2907, 0.0039, 0.828], ["O", "4a", 0.3086, 0.4815, 0.4605], ["O", "4a", 0.3647, 0.1558, 0.7126], ["O", "4a", 0.3818, 0.3959, 0.22], ["O", "4a", 0.4004, 0.0818, 0.2235], ["O", "4a", 0.4155, 0.3716, 0.6954], ["O", "4a", 0.4641, 0.2762, 0.9689]], "relaxed_in": "r²SCAN", "starting_structure": "a measured one from the Crystallography Open Database"}, "ground_state": {"method": "r²SCAN", "program": "our DFT code", "energy_above_hull_meV_per_atom": 0, "magnetic_order": "none"}, "notes_on_the_results": {"notes": ["The band edges are HSE06's, by our DFT code, 6.2 eV apart. Aligned by the mean electrostatic potential, HSE06's valence-band top lies 0.81 eV below r²SCAN's, and its conduction-band bottom 0.27 eV above r²SCAN's, whose gap is 5.09 eV with the supercell's settings. Unless it is said below, a deep level stays put while those edges move, so its depth changes by that edge's shift.", "The defect's levels aren't settled, since at a charge of −1 the whole cell rearranged. Started from the same rearrangement, the perfect supercell gains nothing that matters in PBEsol, so the rearrangement is the defect's own, and reaches too far for this cell.", "The study goes on without counting those runs of the defect, so none of the numbers below is settled. That leaves no calculated state at a charge of −1, though one there may be stable. It may lie far lower, so any formation energy below may be far too high, and any charge beyond those that were calculated is a guess. As the Fermi level rises through the gap, the defect's charge goes from +1 to 0. (+1/0) is shallow: no deeper state of its electron was found, and a hydrogen-like model with a calculated band mass of 0.51 free-electron masses binds it by roughly 0.19 eV.", "At a charge of +1, it has 5 O at 2.53 to 3.00 Å and 1 K at 2.88 Å.", "Formation energy, not settled: −0.59 eV with the Fermi level in mid-gap (−3.68 eV at the valence-band top and 2.30 eV at the conduction-band bottom), under the conditions of growth that favour the defect most, with a chemical potential, counted from the element at 0 K, of −0.57 eV for K, in equilibrium with elemental Si and solid K₂SiO₃ (structure by analogy). Under the conditions that favour it least, it costs 2.02 eV more. Where the energy is below zero, the defect would form until it had moved the Fermi level.", "At a charge of −1 at least one starting structure didn't settle, or rearranged the whole cell, and is left out.", "Another form of this crystal is 4 meV per atom lower, so this one may be unstable to a distortion that this supercell can't hold."], "on_the_method": {"known_error": "This sort of defect wasn't checked systematically, but donors' levels deeper than 0.1 eV were 0.4 eV from measured ones on average, and anion vacancies' 0.6 eV; formation energies were 0.5 eV off for Schottky and Frenkel pairs, nearly all in halides, and a like calculation of neutral oxygen vacancies was 0.8 eV off."}}, "run_times": {"this_property": ["Our DFT code, r²SCAN single point (54 atoms, 12 k-points): 25 s on 16 vCPUs (Intel Xeon).", "Our DFT code, HSE06 single point (54 atoms, 9 k-points): 2.9 min on 32 vCPUs (Intel Xeon).", "Our DFT code, r²SCAN single point with band energies (54 atoms, 3×3×3 k-mesh, bands at 4 k-points): 20 s on 16 vCPUs (Intel Xeon).", "Our DFT code, r²SCAN DFPT Γ-point phonons, permittivity and Born charges with their ground state (54 atoms, 12 k-points, further k-points of its own for the field's response): 6.5 min on 16 vCPUs (Intel Xeon).", "pydefect, finite-size charge corrections, 6 runs: 2 to 3 s each on 4 vCPUs (Intel Xeon), summing to 13 s.", "Its runs, timed or not, include those on the perfect crystal, and any on an element, but not those behind its hull of competing phases."]}}